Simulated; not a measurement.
{"formula": "SrYAgTe2Se", "space_group": "Cmcm", "property": "electronic permittivity and Born charges", "method": {"name": "HSE06 perturbation theory, with the ions held, on the structure from r²SCAN+rVV10", "program": "dft", "known_error": "In our tests of HSE06 on 19 crystals without moments, the electronic permittivity was typically 2% from the measured one, and at worst 35% too low."}, "notes": ["The indices and the reflectance, at normal incidence, hold well below the gap and above the vibrations, and the polarisability is by Clausius and Mossotti's relation. A single permittivity is a mean over directions, and the single index and the reflectance follow from the mean electronic permittivity. The principal indices are listed lowest first, and the birefringence is their spread.", "Tensors have x along a and y in the plane of a and b, and a Born tensor is that of the atom at its site's listed position, with a row for each direction of the field.", "The structure's stability wasn't tested in HSE06.", "The values leave out spin–orbit coupling.", "The remaining notes are on the crystal's structure and ground state.", "r²SCAN+rVV10 puts Cu's and Ag's filled d levels too high, so such a compound's gap is typically 0.6 to 1.1 eV too narrow, and can close.", "With spin–orbit coupling a gap in r²SCAN+rVV10 is usually too narrow, so it needn't be nearer the real one than the gap without."], "caution": "Some of these results are doubtful; see the notes after them.", "values": {"electronic_permittivity": 7.48, "refractive_index": 2.73, "principal_refractive_indices": [2.707, 2.718, 2.776], "birefringence": 0.069, "reflectance_below_the_gap": 0.216, "electronic_polarisability_Å3_per_formula_unit": 27.9, "electronic_permittivity_tensor": [[7.71, 0, 0], [0, 7.39, 0], [0, 0, 7.33]], "born_charges_e": [{"site": "Ag", "mean": 0.67, "tensor": [[0.76, 0, 0], [0, 0.68, 0], [0, 0, 0.57]]}, {"site": "Sr", "mean": 2.88, "tensor": [[2.56, 0, 0], [0, 3.26, 0], [0, 0, 2.83]]}, {"site": "Y", "mean": 3.71, "tensor": [[4.38, 0, 0], [0, 2.8, -0.35], [0, 0.07, 3.96]]}, {"site": "Te", "mean": -2.35, "tensor": [[-2.68, 0, 0], [0, -2.26, 0.23], [0, 0.33, -2.1]]}, {"site": "Se", "mean": -2.57, "tensor": [[-2.35, 0, 0], [0, -2.22, 0], [0, 0, -3.14]]}]}, "structure": {"cell": {"a": 4.375, "b": 14.471, "c": 10.811}, "sites": [["Ag", "4c", 0, 0.4767, 0.25], ["Sr", "4c", 0, 0.7384, 0.25], ["Y", "4a", 0, 0, 0], ["Te", "8f", 0, 0.3539, 0.0546], ["Se", "4c", 0, 0.0815, 0.25]], "relaxed_in": "r²SCAN+rVV10", "starting_structure": "a calculated one from the Open Quantum Materials Database"}, "ground_state": {"method": "r²SCAN+rVV10", "program": "dft", "energy_above_hull_meV_per_atom": 27, "magnetic_order": "none"}, "notes_on_the_results": {"notes": ["Those differ slightly, which adds to the error of any difference between the runs, and can by itself fail a check.", "The field's first k-mesh was too coarse, so HSE06's response is from a finer one.", "Where the gap without exact exchange is narrow or closed, as it is here, HSE06's electronic permittivity can be far off."]}, "run_times": {"this_property": ["HSE06 single point (12 atoms, 12 k-points): 23 s on 16 vCPUs (Intel Xeon).", "HSE06 DFPT permittivity and Born charges with their ground state (12 atoms, 12 k-points): 8.1 min on 16 vCPUs (AMD EPYC).", "r²SCAN DFPT permittivity and Born charges with their ground state (12 atoms, 12 k-points): 5.2 min on 4 vCPUs (Intel Xeon).", "r²SCAN DFPT permittivity and Born charges with their ground state (12 atoms, 40 k-points, 180-point k-mesh for the density and further k-points of its own for the field's response): 87 s on 16 vCPUs (AMD EPYC).", "HSE06 DFPT permittivity and Born charges with their ground state (12 atoms, 81 k-points, further k-points of its own for the field's response): 4.4 min on 32 vCPUs (AMD EPYC).", "Together these used 5.3 vCPU-hours."]}}